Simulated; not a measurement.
{"fragment": "Al(CH3)3F", "formula": "AlC3H9F", "face": "γ-TiAl(110)", "about": "Part of a network of reactions for the thermal atomic layer deposition of TiAl on itself. The slab was cut from the crystal at rev-vdW-DF2's lattice (a = 2.808, c = 4.064 Å), and is 8.4 Å thick, with its lowest 57% of atoms held and Al outermost. Its indices are those of the usual four-atom cell, whose a is √2 times that one. In rev-vdW-DF2 it had the lowest surface energy, by only 1 to 3%, of 8 endings of 5 low-index faces that aren't polar, each in its smallest cell, at chemical potentials midway between those of the film's equilibria with its two neighbouring solids. In rev-vdW-DF2's tests of this slab with Cl, CO and an adatom, a finer k-mesh than the energies' moved an energy of adsorption by up to 0.02 eV (1.3%), a wider cell (where the site was the same) by 0.02 eV (1.4%), and more held layers by 0.09 eV (6.0%), where the percentages are of those energies' mean size. The film is taken to be this form of the crystal, though it may grow in another, or be amorphous. The clean slab has no moment in rev-vdW-DF2, but r²SCAN+rVV10 has a magnetic state that is 5 meV an atom lower, which isn't used.", "method": "Plane-wave PAW DFT. rev-vdW-DF2 made the structures and vibrations, from starts that learned potentials proposed, and r²SCAN+rVV10, optB88-vdW and RPBE are single points on those structures. optB88-vdW is close kin to rev-vdW-DF2, so their agreement shows little, and RPBE has no dispersion, so it binds large fragments too weakly. A star marks what is adsorbed. Each fragment is alone in its cell on a clean face, where a film that grows is crowded and rough. Energies are electronic, with no zero-point energy unless they say so. The slab is Al48Ti36, with its lowest 48 atoms held, in a cell of 1.37 nm² by 27.5 Å, with a dipole correction. Its k-mesh is 2×2 shifted for structures and 3×3 for energies, which are extrapolated from a Gaussian smearing of 0.2 eV. Each energy had a search for lower electronic states. rev-vdW-DF2's also tested for a magnet, and the other methods have spin only where it found one. Free molecules and solids were relaxed in rev-vdW-DF2 too, in cells and meshes of their own, and each method has one cutoff for them and the slab. Atoms count as bonded within 1.22 times the sum of their covalent radii plus 0.1 Å, and hollows of different stacking aren't told apart. Wavenumbers are with the slab held still, so by the reduced mass the stretch of a bond to one of its atoms is too low, by up to about half where that atom is much the lighter.", "search": "The learned potential PET-MAD relaxed 112 starts, which were made by docking it at random sites. It then tried 96 changes to the lowest. Another learned potential relaxed 144 more starts. DFT relaxed 5 of the proposed structures.", "known_errors": ["Against 9 binding energies of H, O and small molecules on Ru, Rh and Ir, derived from measurements, the mean absolute error was 0.33 eV (29% of the mean size) in rev-vdW-DF2, 0.49 (43%) in r²SCAN+rVV10, 0.33 (29%) in optB88-vdW and 0.29 (25%) in RPBE. In rev-vdW-DF2, all of them were too strong. RPBE's error is mostly that of NH₃ and two alkanes, which it binds too weakly or not at all. In rev-vdW-DF2, 7 differences between them of over 0.2 eV (0.61 on average) were 25% off, and 100% had the right sign. So rev-vdW-DF2 missed our pass mark (0.2 eV and 25%, with differences under 50% off and 85% right in sign). Trends between faces are barely tested. No measured case had a halogen, a precursor or a large ligand, or was on Mo or a compound.", "In all 26 whole reactions that were checked against tabulated enthalpies (of metal halides, carbonyls and RuO₄), all four methods put the way from the gaseous precursor to the film too far uphill, by a mean 1.6 to 1.9 eV a molecule (47% to 57% of the mean size). Their spread doesn't show this error, and how it's shared among the steps is unknown.", "A random 75 early fragments were searched again, about three times as hard and from another seed. In rev-vdW-DF2 that found a state over 0.1 eV lower (3% of a mean formation energy) in 6 of them, by at most 0.8 eV. The larger ones among them had had about 50 to 65 starts on PET-MAD, where later ones have 112."], "first_starts_that_became_something_else_on_PET-MAD": {"Al(CH3)2F* + CH3*": 29, "Al(CH3)3* + F*": 6}, "formation_energy_eV": {"reaction": "Al(solid) + 3 CH4(g) + HF(g) → Al(CH3)3F* + 2 H2(g)", "rev-vdW-DF2": -0.54, "r²SCAN+rVV10": -0.55, "optB88-vdW": -0.95, "RPBE": 0.37, "range": "1.32 eV, 219% of their mean size (0.41 eV without RPBE)", "signs": "differ, but only by RPBE's"}, "in_rev-vdW-DF2": {"bonded": "F to 1 Al", "bonds_to_the_slab_Å": {"F14–Al(s)": [1.8]}, "own_bonds_Å": {"Al1–C2": 1.97, "Al1–C6": 1.98, "Al1–C10": 2.02, "Al1–F14": 1.9}, "bader_charge_e": -0.97, "bader_charges_e": {"Al1": 2.34, "C2": -0.7, "C6": -0.68, "C10": -0.67, "F14": -0.96}, "work_function_eV": {"clean": 4.29, "with_it": 4.88}, "largest_move_of_a_slab_atom_Å": 0.2, "poses_and_their_eV_above_it_on_the_structures_mesh": [["F to 1 Al", 0.0], ["C to 1 Al; F to 1 Al", 0.01], ["C to 1 Al; F to 1 Al", 0.08]], "structure_Å": "Al1 0.00 0.00 3.55; C2 1.28 -0.61 4.92; H3 1.15 -0.06 5.87; H4 1.16 -1.68 5.15; H5 2.32 -0.46 4.60; C6 -1.93 -0.43 3.67; H7 -2.47 -0.05 2.78; H8 -2.11 -1.51 3.73; H9 -2.42 0.02 4.55; C10 0.37 1.81 2.72; H11 -0.47 1.96 2.01; H12 0.41 2.72 3.34; H13 1.35 1.72 2.21; F14 0.52 -0.97 2.00; Al(s) 0.55 -0.88 0.20"}, "run_times": ["a search for a fragment's poses with the learned potential PET-MAD (98 atoms): 726 s on 16 vCPUs (AMD EPYC).", "relaxations with a learned potential, and not DFT (98 atoms): 30 s on one shared H100.", "rev-vdW-DF2 relaxation of a slab, 6 runs (84 to 98 atoms): 24 to 682 s each on 16 vCPUs (AMD EPYC, Intel Xeon).", "rev-vdW-DF2 single point on a slab, with a search for lower electronic states, 3 runs (84 to 98 atoms): 22 to 406 s each on 16 vCPUs (AMD EPYC).", "r²SCAN+rVV10 single point on a slab, with a search for lower electronic states, 2 runs (84 to 98 atoms): 122 to 381 s each on 16 vCPUs (AMD EPYC, Intel Xeon).", "optB88-vdW single point on a slab, with a search for lower electronic states, 2 runs (84 to 98 atoms): 37 to 161 s each on 16 vCPUs (AMD EPYC, Intel Xeon).", "RPBE single point on a slab, with a search for lower electronic states, 2 runs (84 to 98 atoms): 27 to 108 s each on 16 vCPUs (AMD EPYC, Intel Xeon).", "rev-vdW-DF2 force constants of an adsorbate by finite differences in the DFT code, 3 runs (98 atoms): 434 to 1,647 s each on 16 vCPUs (AMD EPYC, Intel Xeon)."]}